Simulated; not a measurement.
{"title": "Au dissolved in ScAl", "series": ["Au in intermetallic compounds, on a host atom's site", "Guests in ScAl, on the Al site", "Guests in ScAl, on the Sc site"], "method": "Plane-wave PAW DFT in our DFT code, in a neutral periodic cell of the ideal crystal, of fixed size, at 0 K, with no zero-point energy or spin–orbit coupling. The learned potential PET-OMat-S 1.0 proposed starting structures, and gives none of the values. r²SCAN relaxed them with quicker settings: a 2×2×2 k-mesh, a smearing of 0.2 eV, coarser grids, larger cores for a host's late metals, and plane waves that fade out around 390 eV. r²SCAN's energies are single points at those structures, on a 5×5×5 mesh (interpolated from a coarser one) with that cutoff at 450 eV and a search for lower electronic and magnetic states, and are extrapolated from a smearing of 0.1 eV to none. PBEsol, RPBE and optB86b-vdW gave single points on the coarse mesh, with spin only where r²SCAN has moments and with those structures stretched to each one's own lattice, and take r²SCAN's correction for the mesh.", "definitions": "A solution energy is that of putting one guest atom in the crystal, and is positive where that costs energy. The guest comes from face-centred cubic Au. A removed host atom goes to a reservoir at either of two limits. Each is where the host meets that pure element (hexagonal close-packed Sc; face-centred cubic Al) or, if that comes first, where the other element's vacancies cost nothing. Each method has its own limits, which are named as in r²SCAN. These are outer bounds, which ignore antisites, the host's other compounds and any that the guest would form. A relaxation volume is by how much the defect would swell a free crystal, from the cell's pressure. The strain energy is roughly what that swelling would take off the solution energy, and hasn't been taken off. A route's highest saddle includes the making of any vacancy, and so is its activation energy in equilibrium, along its easiest direction. Routes and sites that aren't listed aren't compared, and may be lower.", "known_errors": "These solution energies haven't been checked against measurements. In compounds, activation energies were on average 51% off the measured ones, and 9 of 10 were too high. That misses our mark for the values. In tests, a final mesh 1.6 times as dense moved 9 solution energies by 0.03 eV on average (0.9% of their size, and 0.06 eV at most). Cells of twice the size moved 15 solution energies by 0.05 eV on average (1.4% of their size, and 0.19 eV at most). VASP in our DFT code's place moved 9 solution energies by 0.01 eV on average (0.3% of their size, and 0.03 eV at most).", "doubts": ["Some of these results are doubtful; see the notes after them."], "host": {"name": "ScAl", "structure": "CsCl type", "space_group": "Pm-3m (221)", "r²SCAN lattice constants, Å": [3.371, 3.371, 3.371], "r²SCAN bulk modulus, GPa": 81, "supercell": "108 sites, at least 14.3 Å from their images", "formation energy, eV per atom": {"r²SCAN": -0.49, "PBEsol": -0.47, "RPBE": -0.43, "optB86b-vdW": -0.48}, "r²SCAN mean Bader charges, e": {"Sc": 1.28, "Al": -1.28}, "r²SCAN chemical potentials, in eV from the pure elements'": {"Sc-rich": {"Sc": 0.0, "Al": -0.98}, "Al-rich": {"Sc": -0.98, "Al": 0.0}}}, "sites": {"on the Sc site": {"solution energy, eV": {"against pure Sc": {"r²SCAN": 0.41, "PBEsol": 0.28, "RPBE": 0.24, "optB86b-vdW": 0.33}, "Sc-rich": {"r²SCAN": 0.41, "PBEsol": 0.28, "RPBE": 0.24, "optB86b-vdW": 0.33}, "Al-rich": {"r²SCAN": -0.58, "PBEsol": -0.65, "RPBE": -0.63, "optB86b-vdW": -0.62}}, "agreement": "r²SCAN, PBEsol, RPBE and optB86b-vdW put its value against pure Sc from 0.24 to 0.41 eV, a spread of 41% of r²SCAN's value.", "in r²SCAN": {"guest's nearest atoms' distances, Å": {"Al": [2.76, 2.77, 2.77, 2.77, 2.77, 2.77, 2.78, 2.78], "Sc": [3.34, 3.35, 3.36, 3.38, 3.38, 3.39]}, "guest's Bader charge, e": -2.16, "guest's Bader volume, Å³": 28.4, "guest's moment, μB": 0.0, "relaxation volume, Å³": -4.6, "those distances in the perfect crystal, Å": {"Al": [2.92, 2.92, 2.92, 2.92, 2.92, 2.92, 2.92, 2.92], "Sc": [3.37, 3.37, 3.37, 3.37, 3.37, 3.37]}, "guest's distance from the site, Å": 0.02, "largest move of a host atom, Å": 0.16, "strain energy of the fixed cell, eV": 0.0, "atoms around the guest (x y z from it, Å)": "Al -1.59 -1.59 1.61; Al -1.59 -1.58 -1.61; Al 1.61 -1.58 1.60; Al 1.61 -1.58 -1.61; Al -1.59 1.62 1.60; Al -1.58 1.62 -1.61; Al 1.61 1.61 1.59; Al 1.60 1.61 -1.60; Sc 0.01 -3.34 -0.01; Sc -3.35 0.02 -0.01; Sc 0.01 0.02 3.36; Sc 0.01 0.02 -3.38; Sc 3.38 0.02 -0.01; Sc 0.01 3.39 -0.01"}}, "on the Al site": {"solution energy, eV": {"against pure Al": {"r²SCAN": -0.44, "PBEsol": -0.42, "RPBE": -0.48, "optB86b-vdW": -0.42}, "Sc-rich": {"r²SCAN": -1.43, "PBEsol": -1.35, "RPBE": -1.34, "optB86b-vdW": -1.38}, "Al-rich": {"r²SCAN": -0.44, "PBEsol": -0.42, "RPBE": -0.48, "optB86b-vdW": -0.42}}, "agreement": "r²SCAN, PBEsol, RPBE and optB86b-vdW put its value against pure Al from -0.48 to -0.42 eV, a spread of 14% of r²SCAN's value.", "in r²SCAN": {"guest's nearest atoms' distances, Å": {"Sc": [2.7, 2.83, 2.84, 2.84, 2.99, 3.0, 3.01, 3.21], "Al": [3.11, 3.13, 3.13]}, "guest's Bader charge, e": -2.04, "guest's Bader volume, Å³": 29.4, "guest's moment, μB": 0.0, "relaxation volume, Å³": 3.7, "those distances in the perfect crystal, Å": {"Sc": [2.92, 2.92, 2.92, 2.92, 2.92, 2.92, 2.92, 2.92], "Al": [3.37, 3.37, 3.37, 3.37, 3.37, 3.37]}, "guest's distance from the site, Å": 0.39, "largest move of a host atom, Å": 0.17, "strain energy of the fixed cell, eV": 0.0, "atoms around the guest (x y z from it, Å)": "Sc -1.56 -1.55 1.56; Sc -1.46 -1.45 -1.94; Sc 1.94 -1.45 1.47; Sc -1.46 1.95 1.46; Sc 1.87 -1.40 -1.87; Sc -1.41 1.88 -1.87; Sc 1.87 1.88 1.41; Al 0.19 -3.10 -0.19; Al -3.11 0.20 -0.19; Al 0.20 0.21 3.11; Sc 1.85 1.86 -1.85"}}}, "compared": {"Sc-rich": {"lowest of these sites": {"r²SCAN": "Al site", "PBEsol": "Al site", "RPBE": "Al site", "optB86b-vdW": "Al site"}, "each route's highest saddle over the guest on its lowest site, eV": {"by Sc vacancies": {"r²SCAN": 4.2, "PBEsol": 4.08, "RPBE": 3.59, "optB86b-vdW": 3.92}, "by Al vacancies": {"PBEsol": 3.0, "RPBE": 2.65, "optB86b-vdW": 2.82}}, "lowest of these routes": {"r²SCAN": "by Al vacancies", "PBEsol": "by Al vacancies", "RPBE": "by Al vacancies", "optB86b-vdW": "by Al vacancies"}}, "Al-rich": {"lowest of these sites": {"r²SCAN": "Sc site", "PBEsol": "Sc site", "RPBE": "Sc site", "optB86b-vdW": "Sc site"}, "each route's highest saddle over the guest on its lowest site, eV": {"by Sc vacancies": {"r²SCAN": 1.38, "PBEsol": 1.5, "RPBE": 1.14, "optB86b-vdW": 1.26}, "by Al vacancies": {"PBEsol": 4.16, "RPBE": 3.66, "optB86b-vdW": 3.97}}, "lowest of these routes": {"r²SCAN": "by Sc vacancies", "PBEsol": "by Sc vacancies", "RPBE": "by Sc vacancies", "optB86b-vdW": "by Sc vacancies"}}}, "notes_on_the_results": {"doubts": ["The route by Sc vacancies has doubts, which its own record lists.", "The route by Al vacancies has doubts, which its own record lists."]}, "run_times": ["r²SCAN relaxation of the perfect supercell, in our DFT code (108 atoms): 83 s on 16 vCPUs (AMD EPYC).", "r²SCAN single points at the full cutoff, on the fine mesh with a search for lower electronic states, and on the coarse mesh, in our DFT code, 3 runs (108 atoms): 31 to 35 s each on one H100.", "single points in PBEsol, RPBE, optB86b-vdW, in our DFT code, 3 runs (108 atoms): 9 to 11 s each on one H100.", "relaxations of a reference crystal or molecule in each functional, in our DFT code, 8 runs (1 to 2 atoms): 5 to 20 s each on 8 vCPUs (AMD EPYC, Intel Xeon).", "a search for single sites' forms with the learned potential PET-OMat-S 1.0, which only proposes structures, 2 runs (108 atoms): 52 to 58 s each on 4 vCPUs (AMD EPYC).", "r²SCAN relaxations of one site, in our DFT code, 2 runs (108 atoms): 120 to 168 s each on 8 vCPUs (AMD EPYC)."]}